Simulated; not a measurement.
{"step": "a step that breaks As104–H244 and forms As97–H244, which the search gave in place of As–As + HF → As–F + H–As", "site": "one of the stack's own As–As bonds", "place": "1.0 Å into the GaAs from interface 1, the upper As-terminated (001) face of GaAs under Al₂O₃", "stack": "Al₂O₃ on As-terminated GaAs(001)", "model": "The clean cell has 242 atoms and is 11.3 × 11.3 Å in the plane. It repeats 19 Å of GaAs and 12 Å of amorphous Al₂O₃, with no vacuum. The cell is a periodic stack of 19 Å of GaAs(001), at its own r²SCAN lattice in the plane, and 12 Å of amorphous Al₂O₃, of about 3.1 g/cm³. The channel's two faces have 12 As–Al and 4 As–H bonds, and 4 As–As between their own atoms. The film has just enough oxygen to close every shell. The learned potentials NEP89 and PET-MAD melted the film and cooled it over about 110 ps, with restraints that kept the faces' chosen bonds, the layers and a small dipole, and kept it from crystallising. It was chosen from several such quenches for a clean gap and a weak field in the channel, in r²SCAN. r²SCAN made and undid 24 defects in it, to let it settle, and relaxed its atoms and its period. A real interface has many local structures, and this is only one model. Its faces' As was allowed to bond to the film's metal but not to O, which sets a large dipole. Eight As atoms there are threefold. In HSE06 the film's bands, and probably its defects' levels with them, lie 1.0 eV lower against the channel than on a cation-terminated (001) face, and the barrier for electrons is 0.4 eV in place of 1.4. Measured barriers are nearer the latter.", "method": "Plane-wave PAW DFT in our DFT code, with waves that fade out about a cutoff of 510 eV and end at 561, the one k-point (¼, ¼, ¼) and 0.01 eV of Gaussian smearing. A model of springs sketched routes for this step, with its possible partners and the sides from which they meet. PET-MAD and another learned potential followed those, and proposed 7 routes. The meta-GGA r²SCAN took a single point at each one's top, and relaxed the ends of each, with all atoms free in a fixed lattice. It ran a climbing-image nudged elastic band of five inner images on 3 of them, and the one with about the lowest top is given, with a preference for the named bonds and for low ends. That path dipped under an end, so it was run again from the dip. The screened hybrid HSE06 then relaxed that route's ends and band again. The values in the double range-separated hybrid HISS are single points on HSE06's structures. The values in r²SCAN+rVV10 and the GGA RPBE are single points on r²SCAN's structures. The periodic images of each stage's fitted dipole are removed by this study's own model of layered dielectrics. Every functional's start, top and end were solved with a search for lower electronic states. This is one step at one site of one model, and another mechanism can be lower. The energies have no vibrations, tunnelling or temperature.", "known_errors": "Against 10 measured activation energies of H₂'s reaction with dangling bonds and of the H's loss, with zero-point terms, HSE06 was 0.35 eV off on average (16% of their size). That missed our marks, but beat predicting no change between like cases. The others' mean misses were: HISS 0.36 eV (17%), r²SCAN 0.39 eV (18%). At the Si and Ge of a channel, its barriers counted from H₂ in the gas were on average 0.33 eV too low (21%), and its energies to free an H atom 0.48 eV too high (18%). Some of the measured barriers count from H₂ dissolved in the oxide, which could move that first error by 0.1 eV (6%) either way. Those are all in Si, SiGe, SiC or SiO₂, and no other material's, passivant's or step's energy was checked. In 162 cases drawn at random, a wider search from another seed found a top over 0.1 eV lower in r²SCAN for 11, by up to 1.05 eV (65% of its barrier). In 124 cases, VASP's r²SCAN barrier on the same structures differed by 0.01 eV on average (0.9%).", "notes": ["The path was begun for the named step, so a more direct one between these ends can be much lower.", "In HSE06 and r²SCAN the step between the relaxed ends differs from its name, as As104–H244 also breaks, As97–As100 is bonded at both ends, F243–H244 is parted at both ends and As100–F243 is parted at both ends.", "In HSE06 and r²SCAN no part of the molecule ends on the bond's own As100."], "conventions": "The reaction energy is the end's less the start's. Each is this route's own local minimum, with the reactants or the products side by side, and their lowest form can lie well under it. Atoms keep their numbers in the clean stack, but for added ones and the site's own H, which follow those, and z runs across the layers. Each near atom is given in one periodic image, so a bond may cross the cell's edge. An IAO charge is an atom's charge in our DFT code's intrinsic atomic orbitals.", "bonds_in_HSE06": {"broken": ["As104–H244"], "formed": ["As97–H244"]}, "barrier_eV": {"HSE06": 1.66, "HISS": 1.89, "r²SCAN": 1.68, "r²SCAN+rVV10": 1.65, "RPBE": 1.45}, "reverse_barrier_eV": {"HSE06": 1.11, "HISS": 1.29, "r²SCAN": 1.09, "r²SCAN+rVV10": 1.06, "RPBE": 0.95}, "reaction_energy_eV": {"HSE06": 0.55, "HISS": 0.59, "r²SCAN": 0.59, "r²SCAN+rVV10": 0.59, "RPBE": 0.49}, "eV over the neutral site alone and HF in the gas": {"start": {"HSE06": -1.84, "HISS": -2.12, "r²SCAN": -2.16, "r²SCAN+rVV10": -2.29, "RPBE": -1.19}, "top": {"HSE06": -0.17, "HISS": -0.23, "r²SCAN": -0.47, "r²SCAN+rVV10": -0.64, "RPBE": 0.26}, "end": {"HSE06": -1.29, "HISS": -1.53, "r²SCAN": -1.56, "r²SCAN+rVV10": -1.69, "RPBE": -0.7}}, "agreement_of_the_functionals": {"spread_of_the_barrier": "0.44 eV, or 27% of HSE06's barrier", "all_give_the_reaction_energy_one_sign": true}, "paths": {"HSE06": {"distance_along_it_angstrom": [0.0, 0.97, 1.9, 2.8, 3.56, 4.47, 5.5], "uncorrected_energy_eV": [0.0, 0.24, 1.25, 1.58, 1.66, 0.87, 0.55], "lengths_angstrom": {"As97–H244": [4.21, 3.64, 3.01, 2.26, 1.77, 1.52, 1.51], "As100–F243": [2.95, 2.99, 3.07, 3.1, 3.07, 3.09, 3.06], "As104–H244": [1.5, 1.51, 2.17, 3.01, 3.36, 3.6, 4.21], "F243–H244": [2.27, 1.87, 1.03, 0.97, 1.19, 2.16, 3.05]}}, "r²SCAN": {"distance_along_it_angstrom": [0.0, 0.83, 1.71, 2.67, 3.51, 4.51, 5.39], "uncorrected_energy_eV": [0.0, 0.17, 1.12, 1.68, 1.65, 0.83, 0.59], "lengths_angstrom": {"As97–H244": [4.21, 3.76, 3.08, 2.33, 1.71, 1.52, 1.52], "As104–H244": [1.5, 1.51, 1.9, 2.86, 3.35, 3.64, 4.17], "F243–H244": [2.27, 1.96, 1.2, 0.98, 1.28, 2.26, 3.01]}}}, "hydrogen's_vibrations_in_r²SCAN": {"moving_atoms_with_all_others_held": ["H244"], "harmonic_modes_per_cm": {"start": [594, 687, 2208], "top": ["423i", 775, 2768], "end": [471, 577, 2143]}, "zero_point_energy_to_add_eV": {"barrier": {"H": 0.003, "D": 0.002}, "reverse_barrier": {"H": 0.022, "D": 0.015}, "reaction_energy": {"H": -0.019, "D": -0.013}}}, "rates": {"about": "Estimates as (kT/h) exp(−barrier/kT), with any zero-point term above, and with no entropy or tunnelling. They are for atoms that already lie as at that end, so the supply of a reactant isn't in them. A barrier under 0.15 eV has none, nor has a path with no top between its ends, or an end that is held or that lies over a dip. The isotope ratio is from the harmonic partition functions of the modes above. An error of 0.1 eV is a factor of 18 at 125 °C, and of 6 at 400 °C.", "forward at 125 °C": {"log10_per_second": {"HSE06": -8.1, "HISS": -11.0, "r²SCAN": -8.4, "r²SCAN+rVV10": -8.0, "RPBE": -5.5}, "spread_in_decades": 5.5, "rate_over_that_with_D_for_every_moving_H": 1.1}, "forward at 400 °C": {"log10_per_second": {"HSE06": 0.7, "HISS": -1.0, "r²SCAN": 0.5, "r²SCAN+rVV10": 0.8, "RPBE": 2.3}, "spread_in_decades": 3.3, "rate_over_that_with_D_for_every_moving_H": 1.2}, "reverse at 125 °C": {"log10_per_second": {"HSE06": -1.4, "HISS": -3.7, "r²SCAN": -1.2, "r²SCAN+rVV10": -0.8, "RPBE": 0.6}, "spread_in_decades": 4.3, "rate_over_that_with_D_for_every_moving_H": 1.0}, "reverse at 400 °C": {"log10_per_second": {"HSE06": 4.7, "HISS": 3.3, "r²SCAN": 4.8, "r²SCAN+rVV10": 5.0, "RPBE": 5.9}, "spread_in_decades": 2.6, "rate_over_that_with_D_for_every_moving_H": 1.2}}, "electrons_in_HSE06": {"gap of GaAs, eV": 1.25, "start": {"iao_charges": {"F243": -0.61, "H244": 0.04, "As97": -0.06, "As100": -0.06}, "localised orbitals over the valence edge of GaAs": [{"eV": 2.1, "spin": "both", "filling": 0.0, "largest_shares": {"As97": 0.13, "As100": 0.09, "Ga92": 0.04, "Ga93": 0.02}}]}, "top": {"iao_charges": {"F243": -0.45, "H244": 0.29, "As97": -0.17, "As100": -0.09}}, "end": {"iao_charges": {"F243": -0.6, "H244": -0.03, "As97": 0.19, "As100": -0.07}, "localised orbitals over the valence edge of GaAs": [{"eV": 1.9, "spin": "both", "filling": 0.0, "largest_shares": {"As100": 0.1, "As97": 0.08, "Ga89": 0.03, "Ga90": 0.02}}]}}, "ends_in_HSE06": {"start": [{"atom": "F243", "bonds_angstrom": {"Al206": 1.707}}, {"atom": "H244", "bonds_angstrom": {"As104": 1.505}}, {"atom": "As97", "bonds_angstrom": {"Ga89": 2.475, "Ga90": 2.515, "As100": 2.537}, "bond_angles_degrees": [99.5, 101.0, 101.5]}, {"atom": "As100", "bonds_angstrom": {"Al242": 2.434, "Ga93": 2.466, "Ga92": 2.523, "As97": 2.537}, "bond_angles_degrees": [93.8, 109.1, 109.2, 109.6, 110.1, 123.7]}], "end": [{"atom": "F243", "bonds_angstrom": {"Al206": 1.712}}, {"atom": "H244", "bonds_angstrom": {"As97": 1.512}}, {"atom": "As97", "bonds_angstrom": {"H244": 1.512, "As100": 2.499, "Ga89": 2.522, "Ga90": 2.537}, "bond_angles_degrees": [101.0, 107.7, 108.9, 109.2, 111.4, 117.4]}, {"atom": "As100", "bonds_angstrom": {"Al242": 2.454, "Ga93": 2.496, "As97": 2.499, "Ga92": 2.534}, "bond_angles_degrees": [100.5, 103.5, 104.3, 110.5, 111.4, 123.9]}]}, "near_atoms_in_HSE06_angstrom": {"start": {"H244": [-1.68, -2.02, -0.97], "F243": [0.0, -1.31, 0.38], "As97": [0.5, 1.57, -0.75], "O155": [1.3, 0.03, 2.18], "Al206": [-0.17, -1.36, 2.08], "As100": [2.35, -0.15, -0.98], "O193": [-1.33, 0.27, 2.27], "Ga89": [-1.2, 0.66, -2.31], "Al127": [0.13, 1.48, 2.36], "Al140": [-2.67, -0.59, 1.34], "Al242": [2.87, -0.13, 1.4], "As104": [-2.66, -0.88, -1.05], "O133": [-1.92, -2.09, 1.93], "Ga92": [1.47, -2.18, -2.2], "O238": [0.88, -3.0, 2.17], "As83": [0.03, -0.89, -3.72], "O183": [1.36, 2.91, 2.17], "O176": [-1.11, 2.88, 2.51], "H105": [0.13, -4.01, 0.26], "Ga90": [1.39, 3.45, -2.17], "O189": [3.67, -1.69, 1.88], "As99": [0.55, -4.29, -1.16], "Ga93": [4.24, 0.8, -2.24], "Ga96": [-4.35, -2.27, -2.14], "As82": [2.86, 2.16, -3.69], "As88": [-2.85, -3.69, -3.53]}, "top, those over 0.1 Å from the start": {"H244": [0.0, 0.0, 0.0], "F243": [-0.17, -1.14, 0.32], "As97": [0.58, 1.41, -0.9], "As100": [2.45, -0.26, -1.03], "Ga89": [-1.3, 0.51, -2.31], "As104": [-3.21, -0.18, -0.99], "Ga92": [1.51, -2.27, -2.25], "Ga90": [1.51, 3.51, -2.25], "Ga93": [4.36, 0.73, -2.25], "Ga96": [-4.16, -2.17, -1.99]}, "end, those over 0.1 Å from the start": {"H244": [0.27, 1.73, 0.23], "F243": [-0.12, -1.29, 0.32], "As97": [0.61, 1.49, -1.22], "As100": [2.42, -0.22, -1.01], "Ga89": [-1.41, 0.43, -2.3], "Al127": [0.09, 1.42, 2.51], "As104": [-3.29, -0.17, -0.97], "Ga90": [1.56, 3.57, -2.31], "Ga93": [4.34, 0.76, -2.26], "Ga96": [-4.18, -2.18, -2.0], "As82": [2.94, 2.11, -3.73]}}, "other_routes_in_r²SCAN": ["Its top lies 0.34 eV over the given one's, and in it As97–As102 also forms, As100–H244 also forms, As100–F243 doesn't change as named and As97–H244 doesn't change as named.", "Its top lies 0.66 eV over the given one's, and in it As101–As104 also breaks, H106–H244 also breaks, F243–H244 doesn't change as named, As97–As102 also forms, As101–H106 also forms and As97–F243 doesn't change as named."], "run_times": ["r²SCAN relaxation in our DFT code (242 atoms): 146 s on 16 vCPUs (AMD EPYC).", "r²SCAN single point with a search for lower states in our DFT code, 4 runs (242 to 244 atoms): 100 to 170 s each on 32 vCPUs (AMD EPYC).", "sketches of the reaction's routes from a model of springs: 5 s on 2 vCPUs (AMD EPYC).", "searches for saddles and their ends with a learned potential, and not DFT (244 atoms): 53 s on one shared H100.", "r²SCAN single point in our DFT code, 7 runs (244 atoms): 87 to 118 s each on 16 vCPUs (AMD EPYC, AMD EPYC 9755, Intel Xeon 6975P-C).", "r²SCAN relaxation of a reaction's end in our DFT code, 16 runs (244 atoms): 82 to 594 s each on 16 vCPUs (AMD EPYC, Intel Xeon, Intel Xeon 6975P-C).", "search of the reaction's routes with the learned potential PET-MAD (244 atoms): 761 s on 16 vCPUs (Intel Xeon).", "r²SCAN elastic band in our DFT code, 4 runs (244 atoms): 764 to 1,145 s each on 32 vCPUs (AMD EPYC, Intel Xeon).", "HSE06 relaxation in our DFT code (242 atoms): 32 s on one H200.", "HSE06 single point with a search for lower states in our DFT code (242 atoms): 48 s on one H200.", "HSE06 relaxation of a reaction's end in our DFT code, 2 runs (244 atoms): 274 to 311 s each on 32 vCPUs (AMD EPYC, Intel Xeon).", "HSE06 elastic band in our DFT code (244 atoms): 124 s on one H100.", "HSE06 single point with a search for lower states in our DFT code, 3 runs (244 atoms): 774 to 970 s each on 32 vCPUs (AMD EPYC).", "HISS single point with a search for lower states in our DFT code, 3 runs (244 atoms): 987 to 4,103 s each on 32 vCPUs (AMD EPYC, Intel Xeon).", "HISS single point with a search for lower states in our DFT code (242 atoms): 74 s on one H200.", "RPBE single point with a search for lower states in our DFT code, 4 runs (242 to 244 atoms): 97 to 200 s each on 32 vCPUs (AMD EPYC, Intel Xeon).", "r²SCAN+rVV10 single point with a search for lower states in our DFT code, 4 runs (242 to 244 atoms): 102 to 139 s each on 32 vCPUs (AMD EPYC, Intel Xeon).", "r²SCAN displacements of hydrogen in our DFT code, 3 runs (244 atoms): 264 to 477 s each on 16 vCPUs (AMD EPYC, Intel Xeon)."]}